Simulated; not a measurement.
{"formula": "VRh4Zn2Sn", "space_group": "P4/mmm", "property": "Mössbauer parameters", "of": {"nucleus": "119Sn"}, "method": {"name": "r²SCAN", "program": "dft", "known_error": "In our tests its isomer shifts missed 27 measured ones by 0.12 mm/s on average, and its splittings were typically a quarter off, and too large for tin(II)."}, "notes": ["The parameters are for atoms at rest. Velocities are for the γ ray of 23.87 keV. The splitting has the sign of eQVzz, for the excited level's tabulated quadrupole moment Q of −132 mb (Stone, IAEA, INDC(NDS)-0833, 2021).", "The hyperfine field rests on the calculated magnetic order, leaves out its orbital and dipolar parts, and isn't given as a value. At Sb in Pd₂MnSb it was 15% too large (Phys. Rev. C 13, OSTI 7362589).", "The isomer shift is against CaSnO₃ or SnO₂, from the density at the nucleus by a straight line that is fitted to the measured shifts of 27 sites. How well it ranks similar crystals hasn't been tested.", "Spin–orbit coupling is left out, which can move the gradients at and beside Sn. In our tests it moved some heavy elements' by next to nothing, and Bi's in Bi₂Se₃ by over half.", "The gradients are those of the magnetic state, whose order, uneven filling of the orbitals or slight distortion can give a site a gradient or an asymmetry that the structure's symmetry forbids.", "The remaining notes are on the crystal's structure and ground state.", "r²SCAN can give a metal moments that are too large, or that the real one lacks, and can choose the wrong order."], "structure": {"cell": {"a": 4.312, "c": 6.12}, "sites": [["V", "1a", 0, 0, 0], ["Rh", "4i", 0, 0.5, 0.2431], ["Zn", "1b", 0, 0, 0.5], ["Zn", "1c", 0.5, 0.5, 0], ["Sn", "1d", 0.5, 0.5, 0.5]], "relaxed_in": "r²SCAN", "starting_structure": "a calculated one from the Open Quantum Materials Database"}, "values": {"sites": {"Sn": {"isomer_shift_mm_per_s": 1.27, "quadrupole_splitting_mm_per_s": 0.0, "Vzz_1e21_V_per_m2": -0.029, "asymmetry": 0, "Vzz_axis": "along c", "contact_hyperfine_field_T": null}}}, "ground_state": {"method": "r²SCAN", "program": "dft", "energy_above_hull_meV_per_atom": 28, "magnetic_order": "antiferromagnetic"}, "notes_on_the_results": {"notes": ["At Sn the calculation gives a contact hyperfine field of zero.", "By Löwdin's projections, Sn's valence shell holds 1.33 s and 3.00 p electrons, of which the p orbital along the axis of Vzz holds 0.98 electrons, and the two across it 1.01 each on average. These counts move charge from anions to cations, so they compare only between sites with like neighbours, and to about 0.03 electron. In our tests an imbalance of under 0.2 electron followed the gradient poorly. In a few test crystals an s electron was worth about +3.6 mm/s of shift, and a p electron −0.4."]}, "run_times": {"this_property": ["r²SCAN single point with electric field gradients, 2 runs (16 atoms, spin-polarised): 29 s (392 k-points) and 69 s (864 k-points) on 16 vCPUs (AMD EPYC).", "r²SCAN single point (16 atoms, 400 k-points, spin-polarised): 38 s on 16 vCPUs (AMD EPYC).", "Together these used 36 vCPU-minutes."]}}